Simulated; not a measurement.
{"formula": "ZnInGaO4", "space_group": "R3m", "property": "point defect", "of": {"defect": "Si on In's site"}, "method": {"name": "HSE06 supercell at one k-point, with the atoms relaxed from where r²SCAN left them after a search in PBEsol, and corrected for its size, with r²SCAN's changes of energy in a larger supercell of 175 atoms", "program": "VASP 6.6.1, with our DFT code for the band gap and the permittivities, and pydefect 0.10.1 for the correction", "known_error": "Twenty donors' levels were 0.13 eV from measured ones on average, but the eight deeper than 0.1 eV were 0.3 off and the worst 1.2; those tests had no larger supercell and no relaxation in the hybrid. This method failed a later check on impurities of many sorts, though it would have passed without the cases in Ge. It missed 11 of 52 measured levels, and we allowed at most a fifth. With each missed one put at a band edge, it was off by 17% of the gap on average, and a guess of mid-gap by 24%. That leaves out 54 more, which it hadn't settled or hadn't been run for. Of the 33 in hosts other than Ge it missed 2, and was off by 9%, against that guess's 24%."}, "notes": ["Charges from +1 to −1 were calculated, in a supercell of 63 atoms whose images lie 9.9 Å apart. There, at one mean-value k-point, away from Γ, VASP relaxed twelve defect structures with PBEsol, and then, with r²SCAN, the best at each charge that the defect held. A relaxation stops, often at its first step in the second functional, once it is predicted to gain under 4 meV more in the first or 8 meV in the second, and that gain is counted. One that runs out of steps may have up to 50 meV left. The size correction (after Kumagai and Oba) uses a static permittivity of 9.4 to 13.0 by axis.", "Only the nearest neighbours are listed, so longer bonds may be left out.", "The remaining notes are on the crystal's structure and ground state.", "The gap of an oxide of Zn, Cd, In or tetravalent Sn in r²SCAN is often half the real one."], "caution": "Some of these results are doubtful; see the notes after them.", "values": {"host_band_gap_eV": 3.03, "stable_charges": [1, 0], "further_charges_may_be_stable": true, "transition_levels": [{"charges": "+1/0", "above_valence_band_eV": 3.0, "below_conduction_band_eV": 0.03, "kind": "shallow donor"}]}, "structure": {"cell": {"a": 3.311, "c": 25.764}, "sites": [["Zn", "3a", 0, 0, 0], ["In", "3a", 0, 0, 0.2157], ["Ga", "3a", 0, 0, 0.4316], ["O", "3a", 0, 0, 0.0977], ["O", "3a", 0, 0, 0.3553], ["O", "3a", 0, 0, 0.5074], ["O", "3a", 0, 0, 0.9235]], "relaxed_in": "r²SCAN", "starting_structure": "a calculated one from the Materials Project"}, "ground_state": {"method": "r²SCAN", "program": "our DFT code", "energy_above_hull_meV_per_atom": 22, "magnetic_order": "none"}, "notes_on_the_results": {"notes": ["VASP then relaxed the perfect cell and two of the defect's structures in HSE06, on the same lattice. The perfect cell's atoms moved by up to 0.02 Å, which gained 0.02 eV, and the defect's structures were given the same moves beforehand. The valence-band top is the perfect cell's highest level, moved by r²SCAN's step from its k-point to the true top. The gap of 3.03 eV is HSE06's by our DFT code on r²SCAN's structure, plus the 0.02 eV by which relaxing widened it at the cell's k-point.", "With r²SCAN, VASP also relaxed the states that are stable or nearly so in a larger supercell, of 175 atoms whose images lie 12.8 Å apart, and corrected them likewise. That changed their energies by −0.12 eV at +1. HSE06 wasn't run in that cell, and its energies at those charges are given the same changes.", "As the Fermi level rises through the gap, the defect's charge goes from +1 to 0. (+1/0) is shallow: no deeper state of its electron was found, and a hydrogen-like model with a calculated band mass of 0.23 free-electron masses binds it by roughly 0.029 eV. No negative state was found to be stable in the gap.", "Counting from the valence-band top, the study from r²SCAN's energies, in HSE06's gap of 3.01 eV on r²SCAN's structure, has (+1/0) shallow, about 0.029 eV from the conduction-band bottom by a hydrogen-like model.", "At a charge of +1, it has 6 O at 1.85 to 1.89 Å, where In had 6 O at 2.18 Å.", "In HSE06 some of the charge is in a band at a charge of 0, so that state is left out.", "The defect's own relaxation in HSE06 gained 0.02 eV at +1.", "At a charge of −1 the extra electrons spread widely from each of the search's usual starting structures that settled in PBEsol, whose conduction band lies too low. So four distorted starting structures were relaxed again at a k-point where that band lies 1.12 eV higher. None gave a settled structure with those electrons localised in the gap. A DX centre isn't ruled out.", "These further numbers aren't settled. A state at a charge of 0 isn't counted, since some of the charge is in a band. If it is counted, then by HSE06's own states, at +1 and 0, (+1/0) lies 0.58 eV inside the conduction band. The energy of so spread an electron depends on the cell. At its one k-point, the perfect crystal's lowest empty level lies 0.98 eV above the conduction-band bottom, and the electron gains up to 0.18 eV by exchange with itself.", "A shallow level's depth isn't the hybrid's own, since the model takes its mass and permittivity from the study in r²SCAN. HSE06 often makes so wide a gap too narrow, by a few tenths of an eV or, in the widest, by over 2 eV, so levels may lie further from one edge or both than is given, and one just inside the true gap may be missed.", "The functionals r²SCAN, HSE06 and DD-RSH-CAM agree that this defect can turn positive (a donor level), and that it is stable at a charge of +1 and 0. A level counts here however deep it is, and needn't dope the crystal. Further charges may be stable in each. The one level that can be compared is (+1/0): r²SCAN, HSE06 and DD-RSH-CAM make it shallow by the same hydrogen-like model, and differ by under 1% of the gap. These results aren't independent: each hybrid starts from r²SCAN's structures and spins and tries no other charge, and r²SCAN takes HSE06's band edges.", "Across a series of dopants on In's site in this crystal, r²SCAN, HSE06 and DD-RSH-CAM only partly agree on the trend of the levels that all three give as values. Among 10 dopants, 23 pairs of those levels have the same charges and lie at least 5% of the gap apart in some functional, and all three put 18 of these pairs in the same order. That leaves out any level that one of them doesn't settle, on which they may agree less. On whether a dopant can turn positive, negative, both or neither anywhere in the gap, they agree for 10 of the 11 whose stable charges all three give."]}, "run_times": {"this_property": ["Our DFT code, r²SCAN single point (7 atoms, 121 k-points): 4 s on 4 vCPUs (AMD EPYC).", "Our DFT code, HSE06 single point with band energies (7 atoms, 121 k-points, bands at 3 k-points): 31 s on 16 vCPUs (AMD EPYC).", "Our DFT code, r²SCAN single point with band energies (7 atoms, 432 k-points, bands at 4 k-points): 5 s on 4 vCPUs (AMD EPYC).", "Our DFT code, r²SCAN DFPT Γ-point phonons, permittivity and Born charges with their ground state (7 atoms, 256 k-points, further k-points of its own for the field's response): 15 s on 16 vCPUs (AMD EPYC).", "pydefect, finite-size charge corrections, 13 runs: 2 to 3 s each on 4 vCPUs, summing to 28 s.", "Its runs, timed or not, include those on the perfect crystal, and the semilocal search for the defect's structures."]}}